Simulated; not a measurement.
{"formula": "La2Ag3Ga5", "space_group": "Ibam", "property": "optical response and colour of a metal", "method": {"name": "r²SCAN", "program": "dft", "known_error": "In our tests on 21 metals, its reflectance near 633 nm missed the measured one by 4 percentage points in the median, but by 19 to 28 in copper, TiN and AuAl₂, and in an earlier test by 38 in VN."}, "notes": ["The spectrum is that of independent particles, without local fields or spin–orbit coupling. The free electrons' damping isn't calculated, but taken as 0.1 eV. The transitions between bands are smeared by 0.1 eV, and their lifetimes, which would smooth peaks and dips, are left out.", "A reflectance is a flat surface's at normal incidence, and the colour is that of its mirror reflection in daylight. They and ε are means over polarisations. The film is free-standing and has that mean ε, and the sunlight is AM1.5G. The sphere is far smaller than the wavelength, and a value for a range is a mean over photon energy.", "r²SCAN puts the filled d bands of Ag too high, so any transitions from them begin too low, in a true metal by some tenths of an eV. r²SCAN misplaces the f levels of La, so the transitions from or to them are unreliable.", "The lowest plasmon is taken as the first energy at which ε₁ rises through zero with an ε₂ under 2, or under 5 if that zero is sharp. The strongest peak of energy loss can lie far higher. Over 8 eV ε₁ often grazes zero, so the plasmon can be many eV wide, and another zero could have counted. Its energy hasn't been tested against measurement."], "structure": {"cell": {"a": 10.608, "b": 12.683, "c": 6.186}, "sites": [["La", "8j", 0.2356, 0.3726, 0], ["Ag", "4a", 0, 0, 0.25], ["Ag", "8j", 0.1127, 0.6357, 0], ["Ga", "4b", 0.5, 0, 0.25], ["Ga", "8g", 0, 0.2258, 0.25], ["Ga", "8j", 0.1487, 0.1179, 0]], "relaxed_in": "r²SCAN", "starting_structure": "a calculated one from the Alexandria database"}, "values": {"unscreened_plasma_energy_of_free_electrons_eV": 3.79, "least_unscreened_plasma_energy_over_polarisations_eV": 3.42, "polarisation_of_plasmon_and_onset": "along c", "lowest_plasmon_eV": 12.55, "interband_onset_eV": null, "reflectance_percent": {"450 nm": 50, "550 nm": 53, "633 nm": 56, "650 nm": 56}, "permittivity_at_633_nm": {"ε1": -3.4, "ε2": 18}, "interband_ε2": {"0.5 eV": 84, "0.75 eV": 50, "1 eV": 30, "1.25 eV": 21, "1.5 eV": 20, "2 eV": 18, "3 eV": 13, "5 eV": 6.3}, "plasmonic_quality_−ε1/ε2_at_633_nm": 0.18, "colour_CIELAB": {"L*": 78, "a*": 0, "b*": 3, "C*": 3}, "sunlight_absorbed_by_an_opaque_piece_percent": 39, "daylight_through_a_10_nm_film_percent": 27, "width_of_hyperbolic_range_eV": 0.0, "absorption_of_a_small_sphere_in_water_um2_per_um3": {"400 to 700 nm": 17, "700 to 1350 nm": 6.2}, "mean_interband_ε2_from_800_to_2500_nm": 37}, "ground_state": {"method": "r²SCAN", "program": "dft", "energy_above_hull_meV_per_atom": 27, "magnetic_order": "none"}, "notes_on_the_results": {"notes": ["The free electrons' plasma energy is 3.79 eV (3.4 along a, 3.6 along b and 4.3 along c). The plasmon is given for light polarised along c, where the crystal conducts best. With the transitions between bands, the lowest plasmon lies at 12.55 eV, where that polarisation's ε₁ rises through zero and ε₂, with the free electrons' part, is 0.69.", "For light polarised along c, the ε₂ of the transitions between bands is already over 1 at 0.3 eV, the lowest energy that is looked at, so no onset is given. A clear window, in which it stays under 1 just above the plasmon, is looked for only where the plasmon lies under 5 eV.", "At 633 nm, depending on the polarisation, it reflects 49% along a, 59% along b and 59% along c, a contrast of 10 points.", "The absorption of a small sphere of it in water has no strong, clear peak between 0.5 and 5 eV, but rises to 85 μm² per μm³ by 5 eV. The sphere's plasmon needs ε₁ near −3.5 and a small ε₂.", "From 2.26 eV to 3.21 eV, ε₁ is negative for one polarisation and positive for another, and that is the widest of several such stretches. But to count as hyperbolic it has to be larger in size than ε₂ in both, and no such range is 0.05 eV wide. Within that stretch it comes nearest at 2.52 eV, where ε is 2.1 + 14i along a, −4.1 + 14i along b and −5.7 + 16i along c."]}, "run_times": {"this_property": ["r²SCAN single point with independent-particle optics (20 atoms, 144 k-points, 313 bands, k·p interpolation between the k-points): 2.5 min on 16 vCPUs (Intel Xeon)."]}}